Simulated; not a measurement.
{"formula": "Ca2N2F", "space_group": "C2/c", "property": "Seebeck coefficient against doping and temperature", "of": {"carriers": "holes"}, "method": {"name": "Boltzmann equation at a constant relaxation time, on HSE06's bands with spin–orbit coupling, as our own script fitted them to its levels and r²SCAN's", "program": "The DFT code and BoltzTraP2 26.3.1", "known_error": "In our tests on five undoped semimetals at 300 K, it had the wrong sign in two, and missed the measured coefficients by 8 to 79 μV/K, while it gave another, Fe₂VAl, a false gap of about 1 eV. In later tests with the DFT code on ScAs and WSi₂, whose bands overlap by over 1 eV, it had the right signs, and missed their small coefficients by up to 7 μV/K. Our only test on a doped crystal whose bands overlap by over 0.1 eV in r²SCAN was Cu₃SbSe₄, which is really a semiconductor, and there it missed measured coefficients by up to 370 μV/K."}, "notes": ["Each mass is that of one parabolic band with as many holes and the same conductivity or Seebeck coefficient. Those are of the holes alone, and count the undoped crystal's own among them.", "While one sign of carrier conducts, the coefficient depends on how the relaxation time changes with energy, and not on its length. The second set of values has scattering in proportion to the density of states, which in doped crystals missed measurements by more, nearly always falling short, and sometimes had the wrong sign. Among undoped semimetals it had the measured sign in CoSi, NbP, NbAs, TaAs and ScAs, but on r²SCAN's bands not in Fe₂VAl.", "Doping only moves the Fermi level in the static crystal's bands, which is crude at 10²¹ per cm³. Phonon drag and polarons are left out, and whether the crystal can be so doped or so heated isn't calculated."], "caution": "Some of these results are doubtful; see the notes after them.", "structure": {"cell": {"a": 12.488, "b": 4.065, "c": 6.13, "beta": 108.46}, "sites": [["Ca", "8f", 0.1397, 0.1736, 0.1146], ["N", "8f", 0.2186, 0.3738, 0.516], ["F", "4e", 0, 0.9319, 0.25]], "relaxed_in": "r²SCAN", "starting_structure": "a calculated one from the Alexandria database"}, "values": {"net_doping_per_cm3": [1e+18, 1e+19, 1e+20, 1e+21], "seebeck_coefficient_microvolt_per_K": {"300 K": [0, 0, 0, 0], "600 K": [1, 1, 1, 0], "900 K": [2, 2, 1, -1]}, "seebeck_coefficient_with_scattering_by_density_of_states_microvolt_per_K": {"300 K": [6, 6, 5, 5], "600 K": [12, 12, 11, 9], "900 K": [17, 17, 17, 12]}, "seebeck_coefficient_by_axis_microvolt_per_K": {"best conducting": {"300 K": [1, 1, 1, 1], "600 K": [2, 2, 1, 1], "900 K": [3, 3, 2, 0]}, "second": {"300 K": [-1, -1, -1, -1], "600 K": [0, 0, -1, -3], "900 K": [0, 0, 0, -4]}, "third": {"300 K": [-1, -1, -1, 6], "600 K": [-2, -2, -1, 11], "900 K": [-2, -2, 0, 17]}}, "conductivity_over_relaxation_time_1e18_per_ohm_m_s": {"300 K": [180, 180, 180, 180], "600 K": [180, 180, 180, 180], "900 K": [180, 180, 180, 180]}, "conductivity_over_relaxation_time_by_axis_1e18_per_ohm_m_s": {"best conducting": {"300 K": [350, 350, 350, 350], "600 K": [350, 350, 350, 350], "900 K": [350, 350, 350, 350]}, "second": {"300 K": [190, 190, 190, 190], "600 K": [190, 190, 190, 190], "900 K": [190, 190, 190, 190]}, "third": {"300 K": [1.4, 1.4, 1.4, 1.4], "600 K": [1.5, 1.5, 1.5, 1.5], "900 K": [1.5, 1.5, 1.5, 1.6]}}, "undoped_seebeck_coefficient_microvolt_per_K": {"300 K": 0, "600 K": 1, "900 K": 2}, "undoped_seebeck_coefficient_with_scattering_by_density_of_states_microvolt_per_K": {"300 K": 6, "600 K": 12, "900 K": 17}, "undoped_seebeck_coefficient_by_axis_microvolt_per_K": {"best conducting": {"300 K": 1, "600 K": 2, "900 K": 3}, "second": {"300 K": -1, "600 K": 0, "900 K": 0}, "third": {"300 K": -1, "600 K": -2, "900 K": -2}}, "undoped_conductivity_over_relaxation_time_1e18_per_ohm_m_s": {"300 K": 180, "600 K": 180, "900 K": 180}, "undoped_conductivity_over_relaxation_time_by_axis_1e18_per_ohm_m_s": {"best conducting": {"300 K": 350, "600 K": 350, "900 K": 350}, "second": {"300 K": 190, "600 K": 190, "900 K": 190}, "third": {"300 K": 1.4, "600 K": 1.5, "900 K": 1.5}}, "undoped_carriers_of_each_sign_per_cm3": {"300 K": 3.1e+21, "600 K": 3.1e+21, "900 K": 3.2e+21}, "fermi_level_below_the_valence_band_top_eV": {"300 K": [0.59, 0.6, 0.6, 0.69], "600 K": [0.6, 0.6, 0.61, 0.69], "900 K": [0.6, 0.6, 0.61, 0.7]}, "conductivity_mass_in_electron_masses": {"300 K": [0.91, 0.91, 0.92, 0.96], "600 K": [0.91, 0.91, 0.91, 0.96], "900 K": [0.91, 0.91, 0.91, 0.96]}, "seebeck_mass_in_electron_masses": {"300 K": [0.35, 0.35, 0.36, 0.39], "600 K": [0.34, 0.34, 0.35, 0.35], "900 K": [0.34, 0.34, 0.34, 0.3]}, "highest_power_factor_over_relaxation_time_1e10_W_per_m_K2_s": {"300 K": 0.0016, "600 K": 0.012, "900 K": 0.054}, "doping_at_that_power_factor_per_cm3": {"300 K": 2e+20, "600 K": 1e+17, "900 K": 1e+17}, "seebeck_coefficient_at_that_power_factor_microvolt_per_K": {"300 K": 0, "600 K": 1, "900 K": 2}, "overlap_of_these_bands_eV": 1.22}, "ground_state": {"method": "r²SCAN", "program": "dft", "energy_above_hull_meV_per_atom": 72, "magnetic_order": "none"}, "notes_on_the_results": {"notes": ["The bands are r²SCAN's, corrected by a fit to HSE06's own levels at 75 k-points. Near the edges the fit misses a point that is left out of it by about 9 meV, on average.", "The bands have an overlap of 1.22 eV, against an overlap of 0.85 eV in r²SCAN with spin–orbit coupling. A narrow gap or an overlap can change much with the method, and these results with it. HSE06 was made self-consistent on a thin k-mesh, which can widen a narrow gap by about 0.05 eV.", "Within 0.3 eV of their top, the valence bands have maxima at a point near k = (0, 0.5, 0.5) (2 valleys). Here k is in the reciprocal axes of the conventional cell. Valleys with a barrier of under 15 meV between them count as one.", "BoltzTraP2 interpolated the bands from 604 k-points that symmetry leaves distinct, and misses further points in and around the overlap by about 11 meV.", "If the real crystal has a gap, even HSE06 may leave it too narrow or closed, since the structure was relaxed without one, which can move the bonds that set it.", "The undoped crystal's own electrons and holes change the coefficient by 10 μV/K or more up to 10²¹ per cm³ at 300 K, up to 10²¹ at 600 K and up to 10²¹ at 900 K, and the second set's often at heavier doping and lower temperature too. Those values, of which some even have their sign reversed, hang on the overlap, and on giving electrons and holes the same relaxation time.", "The undoped values hang on the overlap, and the coefficient above all on the assumption that electrons and holes have the same relaxation time.", "The values without an axis are for grains of all orientations side by side. In so low a symmetry the axes are the conductivity's principal ones, which are found anew at each doping and temperature. It can conduct under 5% as well along the third as it does at best, so the coefficient there is of little use, and a few carriers of the other sign can set it.", "The highest power factor is sought among the dopings of 10¹⁷ to 10²¹ per cm³ that give the coefficient the carriers' own sign, and leave the Fermi level within 0.5 eV of the overlap. At 600 and 900 K it is still rising at one of those limits. At 300, 600 and 900 K its coefficient is under 100 μV/K in size, so the carriers' own conduction of heat would leave a poor thermoelectric."]}, "run_times": {"this_property": ["r²SCAN+SOC single point with band energies, 8 runs (10 atoms, 360 k-points): from 22 s (bands at 29 k-points) to 37 s (bands at 42 k-points) on 16 vCPUs (Intel Xeon), summing to 4.1 min.", "Gaussian-process model of a hybrid's correction to the bands, 4 runs: 1 to 2 s each on 4 vCPUs (AMD EPYC), summing to 7 s.", "HSE06+SOC single point with band energies, 3 runs (10 atoms, 36 k-points, light settings): from 72 s (bands at 24 k-points) to 2.7 min (bands at 19 k-points) on 16 vCPUs (Intel Xeon), summing to 5.7 min.", "BoltzTraP2, band interpolation and Boltzmann transport (10 atoms, 5 bands, 604 irreducible k-points): 7 s on 4 vCPUs (AMD EPYC).", "BoltzTraP2, band interpolation and search for valleys (10 atoms, 5 bands, 604 irreducible k-points): 5 s on 4 vCPUs (AMD EPYC).", "Together these used 2.6 vCPU-hours."]}}